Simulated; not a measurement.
{"formula": "YAs3O9", "space_group": "Cc", "property": "large polarons", "method": {"name": "r²SCAN, by Fröhlich's model and Feynman's solution of it, from the band masses, the Born charges and the vibrations at Γ", "program": "dft", "known_error": "In our tests on six simple semiconductors and halides, the electrons' coupling lay within 20% of the value that follows from measurements in five (listed by Devreese, arXiv:cond-mat/0004497) and was half of it in CuCl (whose measured phonon we took from memory), and holes, edges of d or f bands and compounds of Pb, Bi or Po weren't tested."}, "notes": ["Spin–orbit coupling is left out. Where an edge is made of the levels of As, other than s levels, it can change that carrier's mass severalfold, and the other values change with the mass.", "Masses are in electron masses, at the polar phonons' energy from each band edge, and α is the Fröhlich coupling. The model leaves out short-range forces, which can trap a carrier whatever its α.", "Here k is in the reciprocal vectors of the cell that is given.", "The remaining notes are on the crystal's structure and ground state.", "The gap in r²SCAN is typically 20 to 30% too narrow, by our tests."], "caution": "Some of these results are doubtful; see the notes after them.", "structure": {"cell": {"a": 14.724, "b": 6.96, "c": 10.48, "beta": 128.08}, "sites": [["Y", "4a", 0, 0.2298, 0], ["As", "4a", 0.1464, 0.4187, 0.8317], ["As", "4a", 0.2606, 0.0714, 0.7826], ["As", "4a", 0.3542, 0.3905, 0.6691], ["O", "4a", 0.0558, 0.3177, 0.8525], ["O", "4a", 0.0982, 0.4853, 0.1577], ["O", "4a", 0.1304, 0.0138, 0.6216], ["O", "4a", 0.2212, 0.4001, 0.4761], ["O", "4a", 0.2581, 0.2569, 0.8939], ["O", "4a", 0.3413, 0.1626, 0.7252], ["O", "4a", 0.3435, 0.0946, 0.4151], ["O", "4a", 0.3607, 0.4456, 0.287], ["O", "4a", 0.463, 0.3802, 0.6642]], "relaxed_in": "r²SCAN", "starting_structure": "a guess, made by putting other elements into another crystal's structure, and relaxing or resizing it with learned potentials"}, "values": {"electron_frohlich_coupling": 2.65, "electron_polaron_binding_meV": 163, "electron_polaron_mass_m_e": 1.1, "hole_frohlich_coupling": 7.38, "hole_polaron_binding_meV": null, "hole_polaron_mass_m_e": null, "mean_longitudinal_polar_phonon_meV": 59}, "ground_state": {"method": "r²SCAN", "program": "dft", "energy_above_hull_meV_per_atom": 46, "magnetic_order": "none"}, "notes_on_the_results": {"notes": ["ε∞ is 2.77 and ε₀ is 6.64, and 1/ε∞ − 1/ε₀, as a mean over directions, is 0.210. The longitudinal polar modes that screen most lie between 29 and 124 meV. One mean stands for them only roughly.", "Electrons, at Γ: the conductivity mass is 0.65, and α uses ⟨√m⟩² = 0.63. Summed over the polar modes, α is 2.65, and with a mean phonon of 59 meV the length √(ħ/2mω) is 10.1 Å. The polaron is bound by 163 meV, and its mass is 1.1.", "Holes, at a point near k = (0.53, 0, −0.63): the conductivity mass is 6.5, and α uses ⟨√m⟩² = 4.9. Summed over the polar modes, α is 7.38, and with a mean phonon of 59 meV the length √(ħ/2mω) is 3.6 Å. The polaron is bound by 516 meV, and its mass is 140. By direction and band, the masses run from about 2.8 to 10 or more, so one mass stands for them only roughly. The polaron's binding and mass count as no value, since so strongly coupled a carrier may well trap itself and hop, which a large polaron's model doesn't describe.", "Each band within 0.12 eV of an edge is calculated out to 0.4 Å⁻¹ from it, and interpolated smoothly between the calculated directions. The conductivity mass is from the carriers' mean squared speed in those bands, by Boltzmann's weights. Their kT is set to two fifths of the phonons' energy, so that a parabolic band's current would be carried at that energy.", "For the coupling and the range of masses, a band is taken as a parabola in each direction, which understates α and the polaron's mass where it flattens further out. Where it doesn't reach the phonons' energy, the parabola is fitted where it comes nearest to that, and is rough. In the coupling, a split-off band counts by its Boltzmann factor at 300 K, or is left out if it's over 0.04 eV away and flat in some direction. A polaron's mass is the conductivity mass times the factor that Feynman's whole solution gives for the ellipsoid that best fits its band."]}, "run_times": {"this_property": ["r²SCAN DFPT Γ-point phonons, permittivity and Born charges with their ground state (26 atoms, 24 k-points, further k-points of its own for the field's response): 2.3 min on 16 vCPUs (Intel Xeon).", "r²SCAN single point with band energies, 4 runs (26 atoms, 24 k-points): from 14 s (bands at 15 k-points) to 2.2 min (bands at 196 k-points) on 16 vCPUs (Intel Xeon), summing to 3.4 min.", "r²SCAN single point with band energies (26 atoms, 24 k-points, bands at 8 k-points): 40 s on 4 vCPUs (Intel Xeon).", "Together these used 94 vCPU-minutes."]}}